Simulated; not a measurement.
{"fragment": "I", "formula": "I", "covered_by": "H*, 28 in the cell, or 19.2 a nm²", "face": "θ-CuAl₂(001)", "about": "Part of a network of reactions for the thermal atomic layer deposition of CuAl2 on itself. The slab was cut from the crystal at rev-vdW-DF2's lattice (a = 6.044, c = 4.870 Å), and is 7.1 Å thick, with its lowest 55% of atoms held and Al outermost. In rev-vdW-DF2 it had the lowest surface energy of 29 endings of 9 low-index faces that aren't polar, each in its smallest cell, at chemical potentials midway between those of the film's equilibria with its two neighbouring solids. In rev-vdW-DF2's tests of this slab with Cl, CO and an adatom, a finer k-mesh than the energies' moved an energy of adsorption by up to 0.07 eV (5.8%), a wider cell (where the site was the same) by 0.02 eV (1.8%), and more held layers by 0.10 eV (8.0%), where the percentages are of those energies' mean size. The film is taken to be this form of the crystal, though it may grow in another, or be amorphous.", "method": "Plane-wave PAW DFT in our DFT code. rev-vdW-DF2 made the structures and vibrations, from starts that learned potentials proposed, and r²SCAN+rVV10, optB88-vdW and RPBE are single points on those structures. optB88-vdW is close kin to rev-vdW-DF2, so their agreement shows little. RPBE has no dispersion, so it binds large fragments too weakly, to the slab and to each other. A star marks what is adsorbed. Energies are electronic, with no zero-point energy unless they say so. PET-MAD ran with D3 dispersion. The slab is Al64Cu24, with its lowest 48 atoms held, in a cell of 1.46 nm² by 22.5 Å, with a dipole correction. Its k-mesh is 3×3 for structures and 3×3 for energies, which are extrapolated from a Gaussian smearing of 0.2 eV. Each energy had a search for lower electronic states. rev-vdW-DF2's also tested for a magnet, and the other methods have spin only where it found one. In a bond or a structure the slab's atoms are marked (s) and the layer's (l), and z is from the slab's highest atom under the layer alone. Atoms count as bonded within 1.22 times the sum of their covalent radii plus 0.1 Å, and hollows of different stacking aren't told apart. Wavenumbers are with the slab held still, so by the reduced mass the stretch of a bond to one of its atoms is too low, by up to about half where that atom is much the lighter. The layer is held still too, so the stretch of a heavy atom's bond to one of its light atoms can be several times too low. The layer's copies are spectators, and whatever the equation names is added to them. Every structure has that same count, which stay whole on the slab but are arranged anew, and its energy is taken against the layer alone, as its own search arranged it, which needn't be the lowest way. What is added can squeeze the spectators into the rest of a small cell, which can cost more than on a wide face at this coverage. Only a metal atom that is added, bare or in a complex, may bond to spectators, and not if one of its ligands is their like. Any other bond to one counts as another species, and so as another step. Whether such a layer would form, or last at a process's temperature, isn't tested here.", "the_layer_alone_in_rev-vdW-DF2": {"copies_by_their_bonds": {"H to 1 Al": 16, "H to 2 Al": 12}, "copies_under_a_slab_atom": 4}, "known_errors": ["Against 9 binding energies of H, O and small molecules on Ru, Rh and Ir, derived from measurements, the mean absolute error was 0.33 eV (29% of the mean size) in rev-vdW-DF2, 0.49 (43%) in r²SCAN+rVV10, 0.33 (29%) in optB88-vdW and 0.29 (25%) in RPBE. In rev-vdW-DF2, all of them were too strong. RPBE's error is mostly that of NH₃ and two alkanes, which it binds too weakly or not at all. In rev-vdW-DF2, 7 differences between them of over 0.2 eV (0.61 on average) were 25% off, and 100% had the right sign. So rev-vdW-DF2 missed our pass mark (0.2 eV and 25%, with differences under 50% off and 85% right in sign). Trends between faces are barely tested. No measured case had a halogen, a precursor or a large ligand, or was on Mo or a compound.", "That check is of clean faces. Among spectators only two values were checked, water's binding among O on Ru and CO's barrier to burning among O on Rh (with 0.44 of a layer, against the measured 0.5), and the mean absolute error was 0.18 eV (20% of the mean size) in rev-vdW-DF2, 0.33 (37%) in r²SCAN+rVV10, 0.18 (21%) in optB88-vdW and 0.27 (30%) in RPBE. These are too few for a pass.", "A lower arrangement may exist. A fragment that is no step's reactant has seldom had such a start.", "Of 161 random states and tops on covered faces, a search twice as long from another seed found one lower by over 0.1 eV for 29 (18%), by 1.12 eV at most, and only a higher one for 25. It found one for 1 of the 2 that had none.", "In 14 random cases with no spin in the narrower cells, VASP's r²SCAN+rVV10 gave the saddles' heights over their two ends within 0.008 eV of this program's on average (1.0% of their mean size), and 0.04 eV at worst."], "search": "The learned potential PET-MAD relaxed 120 starts, and then 64 changes to the lowest. Some were set aside, as two spectators came within bonding distance (6 starts); one of the slab's atoms left its site (2 starts); it bonded to a spectator (1 start). Another learned potential relaxed the lowest again. DFT relaxed 5 of the proposed structures.", "reaction": "I(g) → I*", "its_energy_eV": {"covered": {"rev-vdW-DF2": -2.61, "r²SCAN+rVV10": -2.72, "optB88-vdW": -2.65, "RPBE": -1.84, "range": "0.88 eV, 36% of their mean size (0.11 eV without RPBE)", "signs": "agree"}, "clean": {"rev-vdW-DF2": -2.84, "r²SCAN+rVV10": -2.98, "optB88-vdW": -2.83, "RPBE": -2.38}}, "rise_from_the_clean_face_eV": {"rev-vdW-DF2": 0.24, "r²SCAN+rVV10": 0.26, "optB88-vdW": 0.17, "RPBE": 0.55, "range": "0.38 eV, 125% of their mean size (0.09 eV without RPBE)", "signs": "agree"}, "in_rev-vdW-DF2": {"bonded": "I to 2 Al", "bonded_on_the_clean_face": "I to 2 Al", "bonds_to_the_slab_Å": {"I1–Al(s)": [2.72, 2.81]}, "bader_charge_e": -0.61, "work_function_eV": {"the_layer_alone": 5.97, "with_it": 5.58}, "wavenumbers_cm-1": "49 65 119", "to_the_nearest_spectators_Å": ["I1–H(l) 2.96", "I1–H(l) 3.31", "I1–H(l) 3.48"], "structure_Å": "I1 0.00 0.00 2.19; Al(s) -0.22 -1.49 -0.08; Al(s) 0.40 1.43 -0.19; H(l) 1.77 0.37 -0.16; H(l) -2.97 -1.29 1.51; H(l) 3.18 -1.25 1.52"}, "run_times": ["a search for a fragment's layers with the learned potential PET-MAD (123 atoms): 1,637 s on 16 vCPUs (AMD EPYC).", "anneals by molecular dynamics, and relaxations with a learned potential, and not DFT (116 atoms): 111 s on one shared H100.", "relaxations with a learned potential, and not DFT, 2 runs (116 to 117 atoms): 1 to 2 s each on one shared H100.", "rev-vdW-DF2 relaxation of a slab in our DFT code, 10 runs (116 to 117 atoms): 55 to 330 s each on 16 vCPUs (AMD EPYC, Intel Xeon).", "rev-vdW-DF2 single point on a slab in our DFT code, with a search for lower electronic states, 4 runs (116 to 117 atoms): 59 to 582 s each on 16 vCPUs (AMD EPYC, Intel Xeon).", "a search for a fragment's poses with the learned potential PET-MAD (89 atoms): 42 s on 16 vCPUs (AMD EPYC).", "a search for a fragment's poses among spectators with the learned potential PET-MAD (117 atoms): 614 s on 16 vCPUs (Intel Xeon).", "r²SCAN+rVV10 single point on a slab in our DFT code, with a search for lower electronic states, 2 runs (116 to 117 atoms): 101 to 398 s each on 16 vCPUs (AMD EPYC, Intel Xeon).", "optB88-vdW single point on a slab in our DFT code, with a search for lower electronic states, 2 runs (116 to 117 atoms): 28 to 45 s each on 16 vCPUs (AMD EPYC).", "RPBE single point on a slab in our DFT code, with a search for lower electronic states, 2 runs (116 to 117 atoms): 27 to 73 s each on 16 vCPUs (AMD EPYC, Intel Xeon).", "rev-vdW-DF2 force constants of an adsorbate by finite differences in our DFT code (117 atoms): 155 s on 16 vCPUs (AMD EPYC)."]}